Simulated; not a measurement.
{"formula": "CaPd5P2", "space_group": "Immm", "property": "orbital make-up of the electronic states", "method": {"name": "r²SCAN, with Löwdin's projections of the states", "program": "our DFT code", "known_error": "In our tests on 61 crystals, our DFT code and VASP agreed within 0.05 eV on a centre and 1 point on a share nine times in ten, but another choice of orbitals often changes a share by 10 to 60% of itself, and typically moves a centre by 0.1 eV, or by 0.3 for an early metal's d and 0.7 for a metal's p."}, "notes": ["Our DFT code projects the states on free atoms' orbitals, made orthogonal by Löwdin's method, and our own script averages over energy, so counts and shares are approximate.", "A shell's centre is the mean energy of the middle 80% of its filled states, over all its element's atoms, and its marks are the means around their 10% and 90% points. Its count includes its share of the bonds, so a formally empty shell has one too.", "Energies are from the Fermi level, and states are counted down to −12 eV, or −17 for P 3p. A shell may have gaps between its marks, so its centre is a mean and needn't be a level. Weight in a distant band can pull a mark far out, and the centre too.", "Densities of states are of both spins, and are converged to about 5%, except beside narrow peaks and in dips. Those at the Fermi level are averaged over about 0.1 eV, so beside a steep edge they take in its tail.", "The rest of the states lies in shells that aren't named, such as most elements' outer s, or in no orbital, as between the atoms. Most metals' empty p shells aren't projected on, so their neighbours' counts and shares take in part of that weight.", "The empty d shell of Ca is projected on for the shares, and not for the counts.", "The d shell of Ca is wide enough to take in part of the neighbours' states, so its weight at the Fermi level can be too high."], "values": {"filled_shells": {"Pd 4d": {"electrons_per_atom": 9.2, "centre_eV": -3.36, "lower_mark_eV": -5.6, "upper_mark_eV": -1.5}, "P 3p": {"electrons_per_atom": 3.7, "centre_eV": -4.8, "lower_mark_eV": -6.7, "upper_mark_eV": -0.7}}, "states_at_the_fermi_level_per_eV_per_atom": 0.61, "mean_states_per_eV_per_atom_in_ranges_from_the_fermi_level": {"−1.5 to 0 eV": 0.49, "−0.3 to 0 eV": 0.56, "0 to 0.3 eV": 0.49, "0 to 1.5 eV": 0.38}, "shares_at_the_fermi_level_percent": {"Pd 4d": 50, "P 3p": 30, "Ca 3d": 7, "the rest": 13}, "states_at_the_fermi_level_per_eV_per_atom_of_its_element": {"Ca 3d": 0.35, "Pd 4d": 0.49, "P 3p": 0.74}}, "structure": {"cell": {"a": 4.043, "b": 6.951, "c": 9.356}, "sites": [["Ca", "2a", 0, 0, 0], ["Pd", "2d", 0.5, 0, 0.5], ["Pd", "8l", 0, 0.198, 0.3452], ["P", "4j", 0.5, 0, 0.2525]], "relaxed_in": "r²SCAN", "starting_structure": "a calculated one from the Open Quantum Materials Database"}, "ground_state": {"method": "r²SCAN", "program": "our DFT code", "energy_above_hull_meV_per_atom": 47, "magnetic_order": "none"}, "notes_on_the_results": {"notes": ["Within 1.5 eV of the Fermi level the density of states, per eV and atom and averaged over about 0.1 eV, is highest (0.71) at the lower end of that range. Within 1.5 eV of the Fermi level it is lowest (0.27) at the upper end of that range."]}, "run_times": {"this_property": ["Our DFT code, r²SCAN single point with density of states, 2 runs (8 atoms, 10×10×10 k-mesh, 19×19×19 k-mesh for the density of states): 52 to 53 s each on 16 vCPUs (AMD EPYC).", "Of these, the runs added for the analysis of the shells (methods run: r²SCAN) used 14 vCPU-minutes.", "Of these, the runs added for the analysis of the Fermi level (methods run: r²SCAN) used 14 vCPU-minutes.", "A calculation may also rest on runs that weren't added for it."]}}